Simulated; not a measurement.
{"formula": "Ho3Cu4Si4", "space_group": "Immm", "property": "plasma frequency and Fermi velocity", "method": {"name": "r²SCAN", "program": "Our DFT code and BoltzTraP2 26.3.1", "known_error": "In our tests on 28 metals, its plasma frequencies missed the measured ones by 13% in the median and were mostly too high, most of all in the magnets Fe and FeSn, at 1.7 and 2.6 times the measured."}, "notes": ["BoltzTraP2 interpolated the bands from 520 irreducible k-points. The sums over the Fermi surface are at 300 K, without spin–orbit coupling. The plasma frequency is Drude's, unscreened. All electrons are taken to have one mean free path λ, which isn't calculated. Correlations that make electrons heavier are left out.", "The remaining notes are on the crystal's structure and ground state.", "Ho is calculated as trivalent, with its 4f electrons held in the core, so their moment and levels are left out. Its PAW file is pslibrary's, regenerated with an added f projector that was set by agreement with VASP."], "structure": {"cell": {"a": 4.101, "b": 6.492, "c": 13.573}, "sites": [["Ho", "2a", 0, 0, 0], ["Ho", "4j", 0.5, 0, 0.37], ["Cu", "8l", 0, 0.3095, 0.331], ["Si", "4h", 0, 0.185, 0.5], ["Si", "4i", 0, 0, 0.2161]], "relaxed_in": "r²SCAN", "starting_structure": "a calculated one from the Materials Project"}, "values": {"plasma_frequency_eV": 3.22, "rms_fermi_velocity_1e5_m_per_s": 5.76, "resistivity_times_mean_free_path_1e-16_ohm_m2": 29.5, "lowest_plasma_frequency_eV": 2.47, "highest_plasma_frequency_eV": 3.98, "resistivity_times_mean_free_path_along_best_axis_1e-16_ohm_m2": 21.3, "resistivity_times_mean_free_path_along_worst_axis_1e-16_ohm_m2": 49.1}, "ground_state": {"method": "r²SCAN", "program": "our DFT code", "energy_above_hull_meV_per_atom": 0, "magnetic_order_without_4f_moments": "none"}, "notes_on_the_results": {"notes": ["The plasma frequency is 3.98 eV along a, 3.04 along b and 2.47 along c, with a root mean square of 3.22.", "The resistivity times λ is 21.3 × 10⁻¹⁶ Ω m² along a, 28.9 along b and 49.1 along c, with a harmonic mean of 29.5."]}, "run_times": {"this_property": ["Our DFT code, r²SCAN single point with band energies, 5 runs (11 atoms, 240 k-points): from 7 s (bands at 77 k-points) to 19 s (bands at 320 k-points) on 16 vCPUs (AMD EPYC), summing to 71 s.", "BoltzTraP2, band interpolation and Boltzmann transport, 3 runs (11 atoms, 4 bands): from 3 s (77 irreducible k-points) to 5 s (520 irreducible k-points) on 4 vCPUs (AMD EPYC), summing to 12 s.", "Together these used 20 vCPU-minutes."]}}